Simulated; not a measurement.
{"title": "HF replacing H on (*Si)(*SiH)₂SiH, on Si(110), with one H on each top Si atom", "sort": "exchange of an end group", "process": "chemical etching, by neutral molecules or atoms in a vacuum, with no ions, light or solvent", "equation": "(*Si)(*SiH)₂SiH + HF(g) → (*Si)(*SiH)₂SiF + H₂(g)", "notation": "A star marks an atom that is bound to the rest of the solid, a dot a dangling bond, and (g) one molecule or atom in the gas.", "surface": "Si(110), with one H on each top Si atom.", "molecules": ["HF, hydrogen fluoride"], "series": [{"series": "A molecule breaks one of a surface atom's bonds (the proton's relay: none; the surface: Si(110), with one H on each top Si atom; the site: 1; the bond: to H; the atom's end groups: H; the atom's bonds to the solid: 3)", "what_changes": "the etchant", "here": "HF"}, {"series": "A molecule breaks one of a surface atom's bonds (the etchant: HF; the surface: Si(110), with one H on each top Si atom; the site: 1; the bond: to H; the atom's end groups: H; the atom's bonds to the solid: 3)", "what_changes": "the proton's relay", "here": "none"}, {"series": "A molecule breaks one of a surface atom's bonds (the etchant: HF; the proton's relay: none; the atom's end groups: H; the atom's bonds to the solid: 3; the kind of bond: an end group's)", "what_changes": "the surface and its site", "here": "Si(110), with one H on each top Si atom; site 1; (*Si)(*SiH)₂SiH; bond to H"}], "method": {"slab": "The slab was cut from the bulk crystal, with 5 atomic layers and an H-capped back. The lowest layer and its H are held. For this record DFT relaxed all but the 24 held atoms of the slab's 84 (Si₆₀H₂₄), in a periodic cell of 11.53 by 10.87 Å at 90° (1.25 nm²) that is 25 Å high. The cell's sides and the held atoms' places were set beforehand, with our DFT code, another plane-wave PAW code.", "dft": "Plane-wave PAW DFT in VASP 6.6.1, with a cutoff of 500 eV, a 2×2 mesh of k-points shifted from Γ by 0.5 and 0.5 of a step, Gaussian smearing of 0.01 eV and a dipole correction. Each gas is one molecule in a box, at the same cutoff. The PAW datasets are VASP's F_GW_new, H_GW and Si, whose projectors are applied in real space on slabs. Structures were converged on r²SCAN+rVV10's own forces, to 0.03 eV/Å unless a doubt says otherwise, by our optimiser, in which a learned potential only chooses the next point. Each energy is then a single point from a fresh start, with its total moment held at a whole number. Where a closed shell on a slab had orbitals that polarise easily, or a narrow gap, a start with opposed moments was tried too, and a triplet if that won, if the gap was narrow or, in r²SCAN+rVV10, if one atom had filled and empty levels close together. A molecule with a small gap was tried at other total moments. Other methods began from r²SCAN+rVV10's moments, and on a slab kept an open shell's total. The lowest state is given, and that search can miss a lower one. The values in HSE06-D3(BJ), rev-vdW-DF2 and RPBE are such single points on r²SCAN+rVV10's structures, and not those methods' own minima or saddles. RPBE has no dispersion term, so can put a state that dispersion binds, as it does a large adsorbed molecule, far too high. Short launches in RPBE start each run, seed its spins, and print the charges of r²SCAN+rVV10's orbitals, which they then hold still. Their energies and forces, of which VASP can warn, aren't used. HSE06's exact exchange is on VASP's coarser grid (PRECFOCK = Fast), which by an estimate puts about 1% of such cases off by 0.02 to 0.05 eV, or over 10% of a small value.", "search": "Paths were searched with the potential PET-MAD (PET-MAD-S 1.6, learned from r²SCAN without spin), with D3(BJ) added. From 1 choice of reacting atoms it relaxed 112 poses with the bonds half made, tried to climb from 17 of them to saddles, and drove the bonds from 10 other starts, and found 27 paths, repeats included. 4 of the lowest paths were then tried in DFT. The record gives one that runs downhill from the gas if there is one, and otherwise the lowest, preferring those without side reactions. Each saddle has a negative curvature in DFT, and was followed down on both sides. A lower path, or another reaction altogether, may exist. Any barrier between the gas and the path's start wasn't searched for in DFT. Beside those counts, a second search from 34 new starts, with another learned potential, offered DFT one further path. The lowest product was also sought by a second search, from new starts.", "clusters": "A value “on a cluster” is the slab's in HSE06-D3(BJ), plus the named method's less HSE06-D3(BJ)'s on H11FSi4, which is cut from each structure around the reacting atoms, with H on its 7 cut bonds. A gas is its own cluster. Those runs are PySCF's, all-electron and scalar-relativistic (X2C), with density fitting and no counterpoise correction. The functionals are in x2c-TZVPPall with added diffuse functions, and the VV10 and rVV10 terms are evaluated on densities that were converged without them. CCSD(T) is on restricted Hartree–Fock orbitals in x2c-TZVPPall, with a frozen core, and without the empty natural orbitals that MP2 and HSE06 hardly fill. MP2 adds those orbitals and the step to x2c-QZVPPall with diffuse functions, without extrapolating. Whatever the cluster leaves out, such as most of a molecule's binding by dispersion, stays the hybrid's. As a test of the cut, the change from r²SCAN+rVV10 to HSE06-D3(BJ) in the barrier differs by 0.00 eV between cluster and slab, or 0% of that value. In six steps of deposition, ωB97M-V's values on a cluster lay a mean 0.07 eV (6%) from its values on the whole slab in our DFT code, mostly binding more, and 0.19 eV (25%) for one adsorption.", "zero_point_terms": "They are harmonic, from the vibrations of 9 atoms at and around the reacting bonds, with all the others held. DFT's are from central differences of 0.03 Å, which soften the turning of an X–H, so that a free H₂'s or HF's reads up to about 200i cm⁻¹. "}, "known_errors": ["Where 17 saddles from the same search were set against experiments, mostly for small molecules on silicon and metals, r²SCAN+rVV10's energy from the gas was off by 0.38 eV on average (70% of their mean size), and too low in 16. Against seven measured activation energies of eliminations from silanes, halodisilanes and germanes in the gas, r²SCAN+rVV10 with zero-point terms was off by 0.18 eV on average (8%), and missed our mark on the changes between like reactions (0.28 eV off, or about 100% of their mean size). On those molecules ωB97M-V (7%) and CCSD(T) (5%) met our marks. The highest step of one atom's removal didn't predict the measured activation energies of eight whole etches of Si and SiO₂, and missed our mark. Three of those, all by halogens or their atoms, had a stage for which no path to a stable product was found, and the other five were off by 0.8 eV on average (about 80%). These checks, and any counts of repeated searches, are from calculations in our DFT code, another code. The quickest 26 of 28 steps that were searched afresh in both codes had the same sort of outcome, though in one a search found only a part of the path. Their r²SCAN+rVV10 barriers and other energies differed by a mean 0.018 eV (under 2%), and by at most 0.05 eV but for two reaction energies (0.13 and 0.28 eV), whose searches probably found different products. The other 2 weren't compared.", "In a random 44 steps with a whole barrier, a harder search from another seed moved that by a mean 0.04 eV (3%), and lowered no highest saddle by over 0.05 eV, but in two it found only a barrier 0.3 or 0.5 eV (5 or 48%) higher. Of eight with a partial or stray path, it lowered one by 1.05 eV (75% of those barriers' mean). Of 11 with no barrier, it gave a saddle in one. ", "Energies are electronic ones, extrapolated to no smearing, with no zero-point, thermal or entropy terms and no spin–orbit coupling. They hold for this slab and coverage, and the slab's size wasn't varied for this case."], "reacting_bonds": {"mechanism_searched": "The reacting Si atom gains F, and the H atom from which it parts gains H.", "site_and_mechanism": "directly", "bonds_to_form": ["Si49–F85", "H73–H86"], "bonds_to_break": ["F85–H86", "Si49–H73"]}, "outcome": "One saddle was found on the path.", "values": [{"quantity": "barrier", "definition": "The energy of the saddle less that of the path's start.", "eV": {"r²SCAN+rVV10": 1.36, "CCSD(T) on a cluster": 1.67, "HSE06-D3(BJ)": 1.5, "rev-vdW-DF2": 1.27, "RPBE": 1.46, "ωB97M-V on a cluster": 1.52}, "agreement": "The slab's 3 methods with dispersion span 0.23 eV, or 17% of r²SCAN+rVV10's value.", "zero_point_term_to_add_eV": {"r²SCAN+rVV10": -0.07}}, {"quantity": "saddle's energy from the gas", "definition": "The energy of the saddle less that of the reactants apart. It's negative where the saddle lies below the gas's level.", "eV": {"r²SCAN+rVV10": 1.23, "CCSD(T) on a cluster": 1.58, "HSE06-D3(BJ)": 1.38, "rev-vdW-DF2": 1.15, "RPBE": 1.45, "ωB97M-V on a cluster": 1.41}, "agreement": "The slab's 3 methods with dispersion agree on the sign, and span 0.23 eV, or 19% of r²SCAN+rVV10's value. RPBE, without dispersion, has the same sign as r²SCAN+rVV10.", "zero_point_term_to_add_eV": {"r²SCAN+rVV10": -0.03}}, {"quantity": "reverse barrier", "definition": "The energy of the saddle less that of the path's end.", "eV": {"r²SCAN+rVV10": 2.26, "CCSD(T) on a cluster": 2.53, "HSE06-D3(BJ)": 2.25, "rev-vdW-DF2": 2.17, "RPBE": 2.28, "ωB97M-V on a cluster": 2.39}, "agreement": "The slab's 3 methods with dispersion span 0.09 eV, or 4% of r²SCAN+rVV10's value.", "zero_point_term_to_add_eV": {"r²SCAN+rVV10": 0.07}}, {"quantity": "adsorption energy", "definition": "The energy of the path's start less that of the reactants apart. It's negative where the gas binds, before it reacts. Only places near the reacting sites were searched.", "eV": {"r²SCAN+rVV10": -0.13, "CCSD(T) on a cluster": -0.08, "HSE06-D3(BJ)": -0.12, "rev-vdW-DF2": -0.12, "RPBE": -0.01, "ωB97M-V on a cluster": -0.11}, "agreement": "The slab's 3 methods with dispersion agree on the sign, and span 0.01 eV, or 8% of r²SCAN+rVV10's value.", "zero_point_term_to_add_eV": {"r²SCAN+rVV10": 0.03}}, {"quantity": "reaction energy", "definition": "The energy of the products apart less that of the reactants apart. It's negative where the step releases energy. The surface after was relaxed from this path's end, and may not be in its lowest form.", "eV": {"r²SCAN+rVV10": -1.01, "CCSD(T) on a cluster": -0.91, "HSE06-D3(BJ)": -0.83, "rev-vdW-DF2": -0.98, "RPBE": -0.85, "ωB97M-V on a cluster": -0.94}, "agreement": "The slab's 3 methods with dispersion agree on the sign, and span 0.18 eV, or 18% of r²SCAN+rVV10's value. RPBE, without dispersion, has the same sign as r²SCAN+rVV10.", "zero_point_term_to_add_eV": {"r²SCAN+rVV10": -0.12}}, {"quantity": "reaction energy before anything leaves", "definition": "The energy of the path's end less that of the reactants apart.", "eV": {"r²SCAN+rVV10": -1.04, "CCSD(T) on a cluster": -0.95, "HSE06-D3(BJ)": -0.87, "rev-vdW-DF2": -1.02, "RPBE": -0.83, "ωB97M-V on a cluster": -0.98}, "agreement": "The slab's 3 methods with dispersion agree on the sign, and span 0.17 eV, or 16% of r²SCAN+rVV10's value. RPBE, without dispersion, has the same sign as r²SCAN+rVV10.", "zero_point_term_to_add_eV": {"r²SCAN+rVV10": -0.1}}, {"quantity": "desorption energy of what leaves", "definition": "The energy of the products apart less that of the path's end. It includes the surface's relaxation afterwards, and no barrier to it was searched for.", "eV": {"r²SCAN+rVV10": 0.03, "CCSD(T) on a cluster": 0.04, "HSE06-D3(BJ)": 0.04, "rev-vdW-DF2": 0.04, "RPBE": -0.02, "ωB97M-V on a cluster": 0.04}, "agreement": "The slab's 3 methods with dispersion agree on the sign, and span 0.01 eV.", "zero_point_term_to_add_eV": {"r²SCAN+rVV10": -0.02}}], "rate_constants": {"about": "log₁₀ of rates in s⁻¹ over one saddle at one site, by harmonic transition-state theory. Each takes its method's energies, and r²SCAN+rVV10's quantum vibrations of the atoms that the zero-point terms cover, with those under 50 cm⁻¹ raised to that. The spread is that of the methods with dispersion. It isn't the whole error, since tunnelling, other paths, anharmonic motion and the other atoms' entropy are left out. None is given where a barrier is too low for the theory, or from a molecule that the method binds by under 3kT. They haven't been checked against measurements, and aren't rates of growth or etching.", "tables": [{"of": "From the gas over the saddle. It's for a free site and an ideal gas at 1 Torr, and holds while adsorbed molecules mostly desorb again. None is given where they would mostly fill the site.", "rates": [{"celsius": 25, "log10_per_second": {"r²SCAN+rVV10": -16.7, "CCSD(T) on a cluster": -22.8, "HSE06-D3(BJ)": -19.3, "rev-vdW-DF2": -15.4, "RPBE": -20.5, "ωB97M-V on a cluster": -19.8}, "spread_in_decades": 7.4}, {"celsius": 250, "log10_per_second": {"r²SCAN+rVV10": -8.1, "CCSD(T) on a cluster": -11.6, "HSE06-D3(BJ)": -9.6, "rev-vdW-DF2": -7.3, "RPBE": -10.3, "ωB97M-V on a cluster": -9.9}, "spread_in_decades": 4.3}, {"celsius": 600, "log10_per_second": {"r²SCAN+rVV10": -3.4, "CCSD(T) on a cluster": -5.5, "HSE06-D3(BJ)": -4.3, "rev-vdW-DF2": -3.0, "RPBE": -4.7, "ωB97M-V on a cluster": -4.5}, "spread_in_decades": 2.5}]}, {"of": "From the path's start over the saddle. The molecule can desorb instead, so this doesn't rank gases by how readily they react.", "rates": [{"celsius": 25, "log10_per_second": {"r²SCAN+rVV10": -10.0, "CCSD(T) on a cluster": null, "HSE06-D3(BJ)": -12.5, "rev-vdW-DF2": -8.6, "RPBE": null, "ωB97M-V on a cluster": null}}]}]}, "notes": ["A separate search over sites and conformers found no product of this equation alone that lies more than 0.05 eV below this path's."], "states": {"about": "All of these are r²SCAN+rVV10's, unless a key names another method. An atom's number is its place in the cell, and a bonded neighbour is any atom within about 1.3 times the sum of the covalent radii, which at a saddle can be a mere contact. Energies count from the surface before the step, with any arriving gas far away. An imaginary wavenumber is from DFT's curvature along a direction that the optimiser's model gave, so its size is roughly a lower limit. Stiff vibrations are the harmonic ones above 1300 cm⁻¹, of the atoms around the reacting bonds alone. A slab's gap and edges are those of the whole thin slab at its k-points, surface states and underside included, so they aren't the material's own. Those points omit Γ, so they can overstate even the slab's gap, and serve only to compare states. Where a molecule has no bound empty level, its LUMO is a state of its box. The dipole is the whole cell's, and is positive where its positive end is on top. Bader's charges are left out where their basins were doubtful, and on a slab with covalent bonds between like atoms, where their signs can mislead. Hirshfeld's are on another scale, and are usually several times smaller. ", "in_order": [{"state": "the surface before the step", "is": "a minimum", "lengths_Å": {"Si49–H73": 1.49}, "stiff_vibrations_per_cm": [2145, 2145, 2150], "bonded_neighbours_Å": {"Si49": "H73 1.49, Si56 2.34, Si58 2.34, Si46 2.35", "H73": "Si49 1.49"}, "hirshfeld_charges_e": {"Si49": 0.07, "H73": -0.07}, "gap_eV": {"r²SCAN+rVV10": 2.07, "HSE06-D3(BJ)": 2.51}, "band_edges_from_the_vacuum_eV": {"r²SCAN+rVV10": {"highest_filled": -5.31, "lowest_empty": -3.23}, "HSE06-D3(BJ)": {"highest_filled": -5.54, "lowest_empty": -3.03}}, "dipole_e_Å": 0.0}, {"state": "the arriving gas", "is": "a molecule of HF", "lengths_Å": {"F85–H86": 0.92}, "stiff_vibrations_per_cm": [4055], "bonded_neighbours_Å": {"F85": "H86 0.92", "H86": "F85 0.92"}, "hirshfeld_charges_e": {"F85": -0.22, "H86": 0.22}, "homo_lumo_gap_eV": {"r²SCAN+rVV10": 9.72, "HSE06-D3(BJ)": 10.73}}, {"state": "the path's start", "is": "a minimum", "energy_eV": -0.13, "lengths_Å": {"Si49–F85": 3.43, "H73–H86": 1.71, "F85–H86": 0.93, "Si49–H73": 1.51}, "stiff_vibrations_per_cm": [2064, 2159, 2161, 3832], "bonded_neighbours_Å": {"Si49": "H73 1.51, Si58 2.34, Si46 2.34, Si56 2.34", "H73": "Si49 1.51", "F85": "H86 0.93", "H86": "F85 0.93"}, "hirshfeld_charges_e": {"Si49": 0.07, "H73": -0.07, "F85": -0.21, "H86": 0.15}, "gap_eV": {"r²SCAN+rVV10": 2.07, "HSE06-D3(BJ)": 2.51}, "dipole_e_Å": -0.31}, {"state": "the saddle", "is": "a saddle", "energy_eV": 1.23, "lengths_Å": {"Si49–F85": 2.0, "H73–H86": 0.95, "F85–H86": 1.24, "Si49–H73": 1.72}, "angles_deg": {"H86–F85–Si49": 64, "H73–Si49–F85": 68, "F85–H86–H73": 147, "Si49–H73–H86": 81}, "imaginary_wavenumber_per_cm": 985, "stiff_vibrations_per_cm": [1658, 2132, 2163, 2166], "bonded_neighbours_Å": {"Si49": "H73 1.72, H86 1.83, F85 2.00, Si56 2.34, Si58 2.34, Si46 2.40", "H73": "H86 0.95, Si49 1.72", "F85": "H86 1.24, Si49 2.00", "H86": "H73 0.95, F85 1.24, Si49 1.83"}, "hirshfeld_charges_e": {"Si49": 0.15, "H73": -0.04, "F85": -0.19, "H86": 0.07}, "gap_eV": {"r²SCAN+rVV10": 2.05, "HSE06-D3(BJ)": 2.48}, "dipole_e_Å": -0.13}, {"state": "the path's end", "is": "a minimum", "energy_eV": -1.04, "lengths_Å": {"Si49–F85": 1.62, "H73–H86": 0.74, "F85–H86": 4.02, "Si49–H73": 5.32}, "stiff_vibrations_per_cm": [2147, 2149, 4369], "bonded_neighbours_Å": {"Si49": "F85 1.62, Si58 2.34, Si56 2.34, Si46 2.35", "H73": "H86 0.74", "F85": "Si49 1.62", "H86": "H73 0.74"}, "hirshfeld_charges_e": {"Si49": 0.18, "H73": -0.01, "F85": -0.19, "H86": 0.0}, "gap_eV": {"r²SCAN+rVV10": 2.08, "HSE06-D3(BJ)": 2.51}, "dipole_e_Å": -0.09}, {"state": "the surface after the step", "is": "a minimum", "lengths_Å": {"Si49–F85": 1.62}, "stiff_vibrations_per_cm": [2146, 2149], "bonded_neighbours_Å": {"Si49": "F85 1.62, Si58 2.34, Si56 2.35, Si46 2.35", "F85": "Si49 1.62"}, "hirshfeld_charges_e": {"Si49": 0.18, "F85": -0.19}, "gap_eV": {"r²SCAN+rVV10": 2.08, "HSE06-D3(BJ)": 2.51}, "band_edges_from_the_vacuum_eV": {"r²SCAN+rVV10": {"highest_filled": -5.45, "lowest_empty": -3.37}, "HSE06-D3(BJ)": {"highest_filled": -5.7, "lowest_empty": -3.18}}, "dipole_e_Å": -0.1}, {"state": "the leaving gas", "is": "a molecule of H₂", "lengths_Å": {"H73–H86": 0.74}, "stiff_vibrations_per_cm": [4376], "bonded_neighbours_Å": {"H73": "H86 0.74", "H86": "H73 0.74"}, "hirshfeld_charges_e": {"H73": 0.0, "H86": 0.0}, "homo_lumo_gap_eV": {"r²SCAN+rVV10": 10.86, "HSE06-D3(BJ)": 11.46}}]}, "structures": {"about": "Positions in Å of the reacting groups and the atoms that hold them, with the vacuum along +z. The minima and saddles are r²SCAN+rVV10's. The slab is periodic in its plane, so two bonded atoms may be printed a cell apart.", "the path's start": "Si46 5.77 2.71 12.94; Si49 5.77 4.10 14.83; Si56 3.84 5.43 14.87; Si58 7.69 5.43 14.87; H73 5.77 3.18 16.03; F85 5.75 4.66 18.21; H86 5.75 4.05 17.51", "the saddle": "Si46 5.77 2.77 12.99; Si49 5.77 4.15 14.95; Si56 3.81 5.44 14.88; Si58 7.72 5.44 14.88; H73 5.76 2.61 15.71; F85 5.77 4.30 16.94; H86 5.76 3.16 16.48", "the path's end": "Si46 5.76 2.72 12.95; Si49 5.77 4.09 14.85; Si56 3.84 5.43 14.87; Si58 7.69 5.43 14.87; H73 5.78 -0.22 17.97; F85 5.77 3.13 16.15; H86 5.79 0.00 18.68"}, "run_times": ["search for the step's paths with the learned potential PET-MAD and D3(BJ) (86 atoms): 1,093 s on 16 vCPUs (AMD EPYC).", "starts for a second search with the learned potential PET-MAD and D3(BJ) (86 atoms): 302 s on 8 vCPUs (AMD EPYC).", "searches for saddles and their ends with a learned potential, and not DFT (86 atoms): 37 s on one shared H100.", "single points on a second search's paths with the learned potential PET-MAD and D3(BJ) (86 atoms): 30 s on 4 vCPUs (AMD EPYC).", "search for the lowest product with the learned potential PET-MAD and D3(BJ) (86 atoms): 144 s on 16 vCPUs (Intel Xeon).", "first guesses at the step's saddles with the learned potential PET-MAD and D3(BJ) (86 atoms): 193 s on 16 vCPUs (AMD EPYC).", "relaxations with a learned potential, and not DFT (84 atoms): 13 s on one shared H100.", "checks of the proposed structures with the learned potential PET-MAD and D3(BJ) (86 atoms): 21 s on 8 vCPUs (AMD EPYC).", "single points of a molecule or a capped cluster in HSE06-D3(BJ), ωB97M-V, r²SCAN+rVV10, in a triple-zeta basis, in PySCF, 7 runs (2 to 16 atoms): 4 to 103 s each on 8 vCPUs (AMD EPYC, Intel Xeon).", "CCSD(T) of a molecule or a capped cluster in a triple-zeta basis, with MP2 in a quadruple-zeta one, in PySCF, 7 runs (2 to 16 atoms): 5 to 146 s each on 8 vCPUs (AMD EPYC)."]}